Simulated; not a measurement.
{"material": "Ga(010) on SiO₂(0001) (quartz structure)", "family": "metal films on oxides and halides", "design": {"metal": "Ga(010)", "substrate": "SiO2(0001)"}, "interface": "Ga(010) on SiO₂(0001) (quartz structure)", "metal_structure": "α-gallium", "model": "A clean film on a clean face, at 0 K. It is strained to a common cell with at least six of its atoms to a layer, and never to a smaller one or a multiple of that, even where the two lattices match, so it usually meets the face at many different sites. The work of adhesion is the work to part them, or twice the metal's surface energy if that is less. The contact angle follows from it by the Young–Dupré equation.", "method": "r²SCAN+rVV10 with PAW, in the DFT code. The learned potential PET-MAD searched for the face's reconstruction and the film's placing, and DFT relaxed the lowest that it found, with the ceramic's lower half held and the film's outer layers rigid. There is no dipole correction. Each material's crystal, the ceramic's surface energy and the metal's were calculated once beforehand, and aren't among this design's timed runs. The crystals are from the DFT code, and a surface energy whose method isn't given above is from the DFT code.", "check_against_measurements": {"summary": "The work of adhesion was compared with published wetting, mostly read at second hand (Harding 1970, Ogino 1973, Li 1992, Gladkikh 2015, and others). Nearly all is of liquid drops, whose works were divided by 0.78, the median ratio of the liquids' measured tensions to the calculated surface energies. On 46 pairs, changes were 0.73 J/m² off, against 0.84 for predicting none, but changes of substrate alone were no better than predicting none, and Fe, Co and Ni on silica came out about 1 J/m² too low. So the least change is supported only for a change of metal. A single contact angle, fitted to all pairs, does better, at 0.60. Pairs that reacted in the laboratory were left out, though some are allowed here, such as Ti on MgO. The angle was not scored, and the height and the barrier are unchecked. Three pairs that were found later, on Y₂O₃ and BaTiO₃, were missed by 0.4 to 0.6 J/m², and leave those figures nearly as they are. Only 16 of the listed crystals were compared, so the rest are unchecked, as are films of Sb, Bi and compounds.", "properties": {"work of adhesion": {"bar": "missed, with an error in a change of 0.73 J/m² where at most 0.45 was allowed, and 73% of signs right where 80% were needed", "least_change_taken_as_resolved": "0.8 J/m²"}}, "failed": {"a work of adhesion's change between two substrates": "an error in a change of 0.68 J/m², against a bar of 0.45 and 0.60 for predicting no change"}}, "known_limit": "The work to part is the strained film's, while the metal's surface energy is the unstrained one. The contact angle, the cap on the work of adhesion and any interface energy therefore mix the two, and may be biased where the strain changes the film's area by over 5%, as it does in this cell. The size of that bias wasn't calculated.", "caution": "Some of these results are doubtful; see the notes after them.", "work_of_adhesion_J_per_m2": 0.23, "work_to_part_J_per_m2": 0.23, "work_to_part_before_sides_relax_J_per_m2": 0.23, "work_to_part_by_PET_MAD_J_per_m2": 0.18, "given_back_as_sides_relax_J_per_m2": {"film": 0.0, "ceramic": 0.0}, "contact_angle_degrees": null, "metal_surface_energy_J_per_m2": 1.32, "ceramic_surface_energy_mean_of_both_faces_J_per_m2": 0.79, "first_layer_above_highest_ceramic_atom_angstrom": 3.31, "first_layer_to_nearest_ceramic_atom": {"Ga–O": {"least_angstrom": 3.32, "mean_angstrom": 3.56, "film_atoms": 16, "film_atoms_near_the_least": 13, "near_means_within_angstrom": 0.35}, "Ga–Si": {"least_angstrom": 3.98, "mean_angstrom": 4.23, "film_atoms": 16, "film_atoms_near_the_least": 12, "near_means_within_angstrom": 0.35}}, "in_the_top_angstrom_of_a_cell_of_the_bare_face": "3 O and 2 Si", "area_angstrom2": 143.9, "film_principal_strains": [-0.0506, -0.054], "angle_as_laid_between_film_shortest_in_plane_bond_and_face_shortest_repeat_degrees": 3.7, "k_mesh": [3, 2, 1], "electron_barrier_with_HSE06_edges_eV": 2.58, "ceramic_HSE06_gap_on_its_mesh_eV": 7.91, "barrier_range_over_the_middle_atoms_eV": 0.12, "barrier_definition": "The bulk's HSE06 conduction edge, lined up on the electrostatic potential at the slab's middle atoms, less the slab's r²SCAN+rVV10 Fermi level. The range is the span of those atoms' line-ups. That span is between single sites of a thin, relaxed slab, and isn't the mean's error. In 173 test designs the innermost atoms alone moved the mean by at most about 0.25 eV.", "crystals": ["Ga is indexed in Cmce, with a = 4.461 Å, b = 7.564 Å, c = 4.491 Å, as DFT relaxed it."], "structure_relaxed_by_PET_MAD": {"cell_angstrom": [[-7.309, 4.22, 0.0], [-4.873, -16.88, 0.0], [0.0, 0.0, 37.796]], "elements": ["O", "O", "O", "O", "O", "O", "O", "Si", "Si", "Si", "Si", "Si", "Si", "Si", "O", "O", "O", "O", "O", "O", "O", "O", "O", "O", "O", "O", "O", "O", "Si", "Si", "Si", "Si", "Si", "Si", "Si", "O", "O", "O", "O", "O", "O", "O", "O", "O", "O", "O", "O", "O", "O", "Si", "Si", "Si", "Si", "Si", "Si", "Si", "O", "O", "O", "O", "O", "O", "O", "O", "O", "O", "O", "O", "O", "O", "Si", "Si", "Si", "Si", "Si", "Si", "Si", "O", "O", "O", "O", "O", "O", "O", "O", "O", "O", "O", "O", "O", "O", "Si", "Si", "Si", "Si", "Si", "Si", "Si", "O", "O", "O", "O", "O", "O", "O", "O", "O", "O", "O", "O", "O", "O", "Si", "Si", "Si", "Si", "Si", "Si", "Si", "O", "O", "O", "O", "O", "O", "O", "O", "O", "O", "O", "O", "O", "O", "Si", "Si", "Si", "Si", "Si", "Si", "Si", "O", "O", "O", "O", "O", "O", "O", "O", "O", "O", "O", "O", "O", "O", "Si", "Si", "Si", "Si", "Si", "Si", "Si", "O", "O", "O", "O", "O", "O", "O", "O", "O", "O", "O", "O", "O", "O", "Si", "Si", "Si", "Si", "Si", "Si", "Si", "O", "O", "O", "O", "O", "O", "O", "Ga", "Ga", "Ga", "Ga", "Ga", "Ga", "Ga", "Ga", "Ga", "Ga", "Ga", "Ga", "Ga", "Ga", "Ga", "Ga", "Ga", "Ga", "Ga", "Ga", "Ga", "Ga", "Ga", "Ga", "Ga", "Ga", "Ga", "Ga", "Ga", "Ga", "Ga", "Ga", "Ga", "Ga", "Ga", "Ga", "Ga", "Ga", "Ga", "Ga", "Ga", "Ga", "Ga", "Ga", "Ga", "Ga", "Ga", "Ga", "Ga", "Ga", "Ga", "Ga", "Ga", "Ga", "Ga", "Ga", "Ga", "Ga", "Ga", "Ga", "Ga", "Ga", "Ga", "Ga", "Ga", "Ga", "Ga", "Ga", "Ga", "Ga", "Ga", "Ga", "Ga", "Ga", "Ga", "Ga", "Ga", "Ga", "Ga", "Ga", "Ga", "Ga", "Ga", "Ga", "Ga", "Ga", "Ga", "Ga", "Ga", "Ga", "Ga", "Ga", "Ga", "Ga", "Ga", "Ga"], "positions_angstrom": [[-7.899, -14.593, 5.584], [-5.462, -10.373, 5.584], [-10.335, -10.373, 5.584], [-3.026, -6.153, 5.584], [-7.899, -6.153, 5.584], [-0.59, -1.933, 5.584], [-5.462, -1.933, 5.584], [-8.488, -13.207, 6.124], [-6.052, -8.987, 6.124], [-10.925, -8.987, 6.124], [-3.616, -4.767, 6.124], [-8.488, -4.767, 6.124], [-1.179, -0.547, 6.124], [-6.052, -0.547, 6.124], [-5.089, -16.203, 5.731], [-9.962, -7.763, 5.731], [-7.525, -11.983, 5.731], [-7.525, -3.543, 5.731], [-5.089, -7.763, 5.731], [-5.089, 0.677, 5.731], [-2.652, -3.543, 5.731], [-9.951, -12.94, 5.5], [-7.515, -8.72, 5.5], [-5.078, -12.94, 5.5], [-5.078, -4.5, 5.5], [-2.642, -8.72, 5.5], [-2.642, -0.28, 5.5], [-7.515, -0.28, 5.5], [-10.864, -11.783, 6.151], [-8.427, -7.563, 6.151], [-5.991, -11.783, 6.151], [-5.991, -3.343, 6.151], [-3.554, -7.563, 6.151], [-3.554, 0.877, 6.151], [-1.118, -3.343, 6.151], [-11.069, -9.103, 7.738], [-8.633, -4.883, 7.738], [-6.196, -9.103, 7.738], [-6.196, -0.663, 7.738], [-3.76, -4.883, 7.738], [-8.633, -13.323, 7.738], [-1.324, -0.663, 7.738], [-10.732, -11.835, 7.778], [-8.295, -7.615, 7.778], [-5.859, -11.835, 7.778], [-5.859, -3.395, 7.778], [-3.422, -7.615, 7.778], [-3.422, 0.825, 7.778], [-0.986, -3.395, 7.778], [-9.812, -12.791, 8.711], [-7.375, -8.571, 8.711], [-4.939, -12.791, 8.711], [-4.939, -4.352, 8.711], [-2.503, -8.571, 8.711], [-2.503, -0.132, 8.711], [-7.375, -0.132, 8.711], [-5.902, -13.954, 9.27], [-3.466, -9.734, 9.27], [-8.338, -9.734, 9.27], [-8.338, -1.294, 9.27], [-5.902, -5.514, 9.27], [-5.902, 2.926, 9.27], [-3.466, -1.294, 9.27], [-9.106, -12.103, 9.984], [-6.67, -7.883, 9.984], [-4.233, -12.103, 9.984], [-4.233, -3.663, 9.984], [-9.106, -3.663, 9.984], [-1.797, 0.557, 9.984], [-6.67, 0.557, 9.984], [-8.447, -10.738, 10.525], [-6.011, -6.518, 10.525], [-3.574, -10.738, 10.525], [-3.574, -2.298, 10.525], [-8.447, -2.298, 10.525], [-6.011, -14.958, 10.525], [-6.011, 1.922, 10.525], [-4.532, -15.177, 11.128], [-9.405, -6.737, 11.128], [-6.968, -10.957, 11.128], [-6.968, -2.517, 11.128], [-4.532, -6.737, 11.128], [-4.532, 1.703, 11.128], [-2.095, -2.517, 11.128], [-9.397, -10.173, 11.708], [-6.96, -5.953, 11.708], [-4.524, -10.173, 11.708], [-4.524, -1.733, 11.708], [-2.087, -5.953, 11.708], [-6.96, -14.393, 11.708], [-6.96, 2.487, 11.708], [-10.876, -10.399, 12.306], [-8.44, -6.179, 12.306], [-6.004, -10.399, 12.306], [-6.004, -1.959, 12.306], [-3.567, -6.179, 12.306], [-8.44, -14.618, 12.306], [-1.131, -1.959, 12.306], [-4.061, -13.218, 12.945], [-8.94, -4.782, 12.947], [-6.498, -8.999, 12.944], [-6.502, -0.561, 12.945], [-4.068, -4.781, 12.946], [-8.938, -13.22, 12.945], [-1.63, -0.561, 12.944], [-10.864, -11.516, 13.487], [-8.425, -7.295, 13.488], [-5.99, -11.516, 13.487], [-5.992, -3.076, 13.488], [-3.554, -7.296, 13.487], [-3.554, 1.145, 13.488], [-1.117, -3.076, 13.487], [-9.924, -12.67, 14.098], [-7.486, -8.45, 14.096], [-5.049, -12.669, 14.096], [-5.053, -4.23, 14.1], [-2.616, -8.451, 14.099], [-2.616, -0.011, 14.098], [-7.487, -0.01, 14.099], [-5.899, -13.919, 14.662], [-3.467, -9.695, 14.679], [-8.335, -9.698, 14.667], [-8.336, -1.256, 14.677], [-5.901, -5.476, 14.679], [-5.897, 2.963, 14.676], [-3.467, -1.255, 14.672], [-9.134, -12.061, 15.374], [-6.699, -7.843, 15.376], [-4.266, -12.06, 15.377], [-4.262, -3.621, 15.375], [-9.134, -3.622, 15.374], [-1.825, 0.597, 15.373], [-6.696, 0.598, 15.374], [-8.597, -10.653, 15.923], [-6.164, -6.437, 15.932], [-3.729, -10.654, 15.933], [-3.727, -2.213, 15.927], [-8.6, -2.216, 15.93], [-6.162, -14.874, 15.919], [-6.161, 2.004, 15.93], [-4.885, -15.205, 16.878], [-9.764, -6.769, 16.893], [-7.323, -10.988, 16.883], [-7.327, -2.55, 16.893], [-4.891, -6.774, 16.894], [-4.889, 1.665, 16.892], [-2.451, -2.546, 16.885], [-9.638, -9.893, 16.916], [-7.207, -5.682, 16.927], [-4.768, -9.899, 16.931], [-4.769, -1.457, 16.922], [-2.336, -5.685, 16.924], [-7.205, -14.113, 16.909], [-7.204, 2.758, 16.924], [-4.776, -15.285, 18.492], [-9.65, -6.849, 18.508], [-7.216, -11.07, 18.497], [-7.216, -2.628, 18.507], [-4.779, -6.851, 18.508], [-4.777, 1.592, 18.507], [-2.339, -2.626, 18.499], [-6.229, -15.061, 19.164], [-3.79, -10.839, 19.188], [-8.667, -10.843, 19.172], [-8.664, -2.397, 19.187], [-6.229, -6.619, 19.184], [-6.224, 1.828, 19.186], [-3.79, -2.399, 19.175], [-11.507, -12.49, 18.953], [-9.069, -8.276, 18.96], [-6.633, -12.496, 18.951], [-6.637, -4.055, 18.964], [-4.205, -8.277, 18.972], [-4.201, 0.165, 18.965], [-1.763, -4.055, 18.955], [-7.192, 2.944, 18.527], [-9.628, -9.718, 18.52], [-7.193, -13.939, 18.512], [-7.196, -5.5, 18.529], [-4.759, -9.721, 18.534], [-4.757, -1.278, 18.525], [-2.321, -5.501, 18.527], [-8.681, -14.134, 19.078], [-6.253, -9.918, 19.086], [-11.122, -9.911, 19.074], [-3.812, -5.699, 19.089], [-8.686, -5.695, 19.09], [-1.374, -1.475, 19.085], [-6.248, -1.475, 19.085], [-10.708, -13.963, 22.578], [-14.004, -16.96, 22.577], [-14.928, -21.33, 22.536], [-18.282, -24.345, 22.57], [-14.348, -11.829, 22.545], [-17.656, -14.869, 22.61], [-18.607, -19.246, 22.576], [-21.954, -22.218, 22.604], [-11.684, -11.453, 22.618], [-14.982, -14.455, 22.594], [-15.944, -18.836, 22.568], [-19.297, -21.85, 22.548], [-15.363, -9.319, 22.601], [-18.656, -12.366, 22.57], [-12.28, -20.96, 22.569], [-15.629, -23.936, 22.552], [-12.884, -15.501, 24.604], [-14.247, -19.653, 24.605], [-17.184, -22.876, 24.607], [-18.513, -27.016, 24.602], [-16.534, -13.386, 24.611], [-17.909, -17.533, 24.608], [-20.809, -20.768, 24.612], [-22.162, -24.925, 24.613], [-12.845, -12.932, 24.606], [-15.716, -16.196, 24.605], [-17.054, -20.313, 24.606], [-19.988, -23.55, 24.603], [-16.465, -10.823, 24.606], [-19.378, -14.066, 24.609], [-13.414, -22.422, 24.6], [-16.347, -25.623, 24.612], [-13.054, -12.452, 27.09], [-15.186, -16.145, 27.09], [-17.318, -19.837, 27.09], [-19.449, -23.53, 27.09], [-16.708, -10.342, 27.09], [-18.84, -14.035, 27.09], [-13.663, -21.947, 27.09], [-15.795, -25.64, 27.09], [-10.523, -12.289, 27.09], [-12.655, -15.981, 27.09], [-14.787, -19.674, 27.09], [-16.919, -23.366, 27.09], [-14.178, -10.179, 27.09], [-16.31, -13.871, 27.09], [-18.441, -17.564, 27.09], [-20.573, -21.256, 27.09], [-14.12, -14.298, 28.514], [-16.252, -17.991, 28.514], [-18.383, -21.683, 28.514], [-20.515, -25.376, 28.514], [-17.774, -12.188, 28.514], [-19.906, -15.881, 28.514], [-14.729, -23.793, 28.514], [-16.861, -27.486, 28.514], [-11.589, -14.135, 28.514], [-13.721, -17.827, 28.514], [-15.853, -21.52, 28.514], [-17.984, -25.212, 28.514], [-15.244, -12.025, 28.514], [-17.375, -15.718, 28.514], [-19.507, -19.41, 28.514], [-21.639, -23.102, 28.514], [-11.226, -13.507, 30.871], [-13.358, -17.2, 30.871], [-15.49, -20.892, 30.871], [-17.622, -24.584, 30.871], [-14.881, -11.397, 30.871], [-17.013, -15.09, 30.871], [-19.145, -18.782, 30.871], [-21.277, -22.474, 30.871], [-12.35, -11.234, 30.871], [-14.482, -14.926, 30.871], [-16.614, -18.619, 30.871], [-18.746, -22.311, 30.871], [-16.005, -9.124, 30.871], [-18.137, -12.816, 30.871], [-12.959, -20.729, 30.871], [-15.091, -24.421, 30.871], [-12.292, -15.353, 32.296], [-14.424, -19.046, 32.296], [-16.556, -22.738, 32.296], [-18.688, -26.431, 32.296], [-15.947, -13.243, 32.296], [-18.079, -16.936, 32.296], [-20.211, -20.628, 32.296], [-22.342, -24.321, 32.296], [-13.416, -13.08, 32.296], [-15.548, -16.772, 32.296], [-17.68, -20.465, 32.296], [-19.812, -24.157, 32.296], [-17.071, -10.97, 32.296], [-19.203, -14.662, 32.296], [-14.025, -22.575, 32.296], [-16.157, -26.267, 32.296]]}, "structure_relaxed_by_DFT": {"cell_angstrom": [[-7.309, 4.22, 0.0], [-4.873, -16.88, 0.0], [0.0, 0.0, 37.796]], "elements": ["O", "O", "O", "O", "O", "O", "O", "Si", "Si", "Si", "Si", "Si", "Si", "Si", "O", "O", "O", "O", "O", "O", "O", "O", "O", "O", "O", "O", "O", "O", "Si", "Si", "Si", "Si", "Si", "Si", "Si", "O", "O", "O", "O", "O", "O", "O", "O", "O", "O", "O", "O", "O", "O", "Si", "Si", "Si", "Si", "Si", "Si", "Si", "O", "O", "O", "O", "O", "O", "O", "O", "O", "O", "O", "O", "O", "O", "Si", "Si", "Si", "Si", "Si", "Si", "Si", "O", "O", "O", "O", "O", "O", "O", "O", "O", "O", "O", "O", "O", "O", "Si", "Si", "Si", "Si", "Si", "Si", "Si", "O", "O", "O", "O", "O", "O", "O", "O", "O", "O", "O", "O", "O", "O", "Si", "Si", "Si", "Si", "Si", "Si", "Si", "O", "O", "O", "O", "O", "O", "O", "O", "O", "O", "O", "O", "O", "O", "Si", "Si", "Si", "Si", "Si", "Si", "Si", "O", "O", "O", "O", "O", "O", "O", "O", "O", "O", "O", "O", "O", "O", "Si", "Si", "Si", "Si", "Si", "Si", "Si", "O", "O", "O", "O", "O", "O", "O", "O", "O", "O", "O", "O", "O", "O", "Si", "Si", "Si", "Si", "Si", "Si", "Si", "O", "O", "O", "O", "O", "O", "O", "Ga", "Ga", "Ga", "Ga", "Ga", "Ga", "Ga", "Ga", "Ga", "Ga", "Ga", "Ga", "Ga", "Ga", "Ga", "Ga", "Ga", "Ga", "Ga", "Ga", "Ga", "Ga", "Ga", "Ga", "Ga", "Ga", "Ga", "Ga", "Ga", "Ga", "Ga", "Ga", "Ga", "Ga", "Ga", "Ga", "Ga", "Ga", "Ga", "Ga", "Ga", "Ga", "Ga", "Ga", "Ga", "Ga", "Ga", "Ga", "Ga", "Ga", "Ga", "Ga", "Ga", "Ga", "Ga", "Ga", "Ga", "Ga", "Ga", "Ga", "Ga", "Ga", "Ga", "Ga", "Ga", "Ga", "Ga", "Ga", "Ga", "Ga", "Ga", "Ga", "Ga", "Ga", "Ga", "Ga", "Ga", "Ga", "Ga", "Ga", "Ga", "Ga", "Ga", "Ga", "Ga", "Ga", "Ga", "Ga", "Ga", "Ga", "Ga", "Ga", "Ga", "Ga", "Ga", "Ga"], "positions_angstrom": [[-7.899, -14.593, 5.584], [-5.462, -10.373, 5.584], [-10.335, -10.373, 5.584], [-3.026, -6.153, 5.584], [-7.899, -6.153, 5.584], [-0.59, -1.933, 5.584], [-5.462, -1.933, 5.584], [-8.488, -13.207, 6.124], [-6.052, -8.987, 6.124], [-10.925, -8.987, 6.124], [-3.616, -4.767, 6.124], [-8.488, -4.767, 6.124], [-1.179, -0.547, 6.124], [-6.052, -0.547, 6.124], [-5.089, -16.203, 5.731], [-9.962, -7.763, 5.731], [-7.525, -11.983, 5.731], [-7.525, -3.543, 5.731], [-5.089, -7.763, 5.731], [-5.089, 0.677, 5.731], [-2.652, -3.543, 5.731], [-9.951, -12.94, 5.5], [-7.515, -8.72, 5.5], [-5.078, -12.94, 5.5], [-5.078, -4.5, 5.5], [-2.642, -8.72, 5.5], [-2.642, -0.28, 5.5], [-7.515, -0.28, 5.5], [-10.864, -11.783, 6.151], [-8.427, -7.563, 6.151], [-5.991, -11.783, 6.151], [-5.991, -3.343, 6.151], [-3.554, -7.563, 6.151], [-3.554, 0.877, 6.151], [-1.118, -3.343, 6.151], [-11.069, -9.103, 7.738], [-8.633, -4.883, 7.738], [-6.196, -9.103, 7.738], [-6.196, -0.663, 7.738], [-3.76, -4.883, 7.738], [-8.633, -13.323, 7.738], [-1.324, -0.663, 7.738], [-10.732, -11.835, 7.778], [-8.295, -7.615, 7.778], [-5.859, -11.835, 7.778], [-5.859, -3.395, 7.778], [-3.422, -7.615, 7.778], [-3.422, 0.825, 7.778], [-0.986, -3.395, 7.778], [-9.812, -12.791, 8.711], [-7.375, -8.571, 8.711], [-4.939, -12.791, 8.711], [-4.939, -4.352, 8.711], [-2.503, -8.571, 8.711], [-2.503, -0.132, 8.711], [-7.375, -0.132, 8.711], [-5.902, -13.954, 9.27], [-3.466, -9.734, 9.27], [-8.338, -9.734, 9.27], [-8.338, -1.294, 9.27], [-5.902, -5.514, 9.27], [-5.902, 2.926, 9.27], [-3.466, -1.294, 9.27], [-9.106, -12.103, 9.984], [-6.67, -7.883, 9.984], [-4.233, -12.103, 9.984], [-4.233, -3.663, 9.984], [-9.106, -3.663, 9.984], [-1.797, 0.557, 9.984], [-6.67, 0.557, 9.984], [-8.447, -10.738, 10.525], [-6.011, -6.518, 10.525], [-3.574, -10.738, 10.525], [-3.574, -2.298, 10.525], [-8.447, -2.298, 10.525], [-6.011, -14.958, 10.525], [-6.011, 1.922, 10.525], [-4.532, -15.177, 11.128], [-9.405, -6.737, 11.128], [-6.968, -10.957, 11.128], [-6.968, -2.517, 11.128], [-4.532, -6.737, 11.128], [-4.532, 1.703, 11.128], [-2.095, -2.517, 11.128], [-9.397, -10.173, 11.708], [-6.96, -5.953, 11.708], [-4.524, -10.173, 11.708], [-4.524, -1.733, 11.708], [-2.087, -5.953, 11.708], [-6.96, -14.393, 11.708], [-6.96, 2.487, 11.708], [-10.876, -10.399, 12.306], [-8.44, -6.179, 12.306], [-6.004, -10.399, 12.306], [-6.004, -1.959, 12.306], [-3.567, -6.179, 12.306], [-8.44, -14.618, 12.306], [-1.131, -1.959, 12.306], [-4.059, -13.211, 12.926], [-8.934, -4.771, 12.925], [-6.498, -8.993, 12.929], [-6.499, -0.552, 12.926], [-4.061, -4.773, 12.93], [-8.936, -13.213, 12.928], [-1.625, -0.552, 12.927], [-10.87, -11.523, 13.475], [-8.433, -7.302, 13.475], [-5.997, -11.522, 13.474], [-5.996, -3.082, 13.475], [-3.56, -7.303, 13.475], [-3.56, 1.138, 13.475], [-1.125, -3.083, 13.475], [-9.931, -12.68, 14.089], [-7.494, -8.459, 14.089], [-5.056, -12.679, 14.086], [-5.057, -4.238, 14.09], [-2.621, -8.46, 14.086], [-2.621, -0.019, 14.087], [-7.495, -0.021, 14.087], [-5.904, -13.944, 14.613], [-3.467, -9.724, 14.617], [-8.343, -9.719, 14.624], [-8.34, -1.284, 14.622], [-5.906, -5.498, 14.625], [-5.904, 2.938, 14.625], [-3.47, -1.28, 14.619], [-9.142, -12.073, 15.358], [-6.706, -7.852, 15.359], [-4.269, -12.075, 15.357], [-4.269, -3.63, 15.36], [-9.14, -3.638, 15.356], [-1.831, 0.586, 15.357], [-6.706, 0.584, 15.357], [-8.6, -10.659, 15.904], [-6.164, -6.438, 15.905], [-3.724, -10.661, 15.9], [-3.726, -2.215, 15.903], [-8.598, -2.224, 15.902], [-6.161, -14.878, 15.897], [-6.162, 1.996, 15.905], [-4.873, -15.196, 16.83], [-9.747, -6.762, 16.834], [-7.312, -10.982, 16.836], [-7.313, -2.547, 16.839], [-4.876, -6.762, 16.837], [-4.877, 1.669, 16.839], [-2.437, -2.534, 16.834], [-9.64, -9.891, 16.877], [-7.204, -5.668, 16.877], [-4.765, -9.886, 16.867], [-4.766, -1.441, 16.873], [-2.332, -5.675, 16.871], [-7.203, -14.103, 16.863], [-7.204, 2.765, 16.876], [-4.763, -15.278, 18.454], [-9.636, -6.843, 18.458], [-7.201, -11.06, 18.461], [-7.203, -2.622, 18.464], [-4.762, -6.84, 18.461], [-4.763, 1.598, 18.463], [-2.325, -2.618, 18.458], [-6.227, -15.07, 19.096], [-3.79, -10.848, 19.104], [-8.66, -10.851, 19.114], [-8.662, -2.405, 19.115], [-6.225, -6.633, 19.109], [-6.222, 1.814, 19.116], [-3.788, -2.412, 19.102], [-11.475, -12.484, 18.878], [-9.039, -8.268, 18.887], [-6.602, -12.486, 18.885], [-6.607, -4.048, 18.894], [-4.167, -8.267, 18.888], [-4.171, 0.172, 18.901], [-1.728, -4.046, 18.877], [-7.182, 2.95, 18.488], [-9.619, -9.713, 18.49], [-7.183, -13.928, 18.476], [-7.185, -5.493, 18.491], [-4.747, -9.709, 18.48], [-4.747, -1.27, 18.487], [-2.309, -5.491, 18.483], [-8.682, -14.108, 19.009], [-6.246, -9.887, 19.013], [-11.119, -9.892, 19.021], [-3.809, -5.668, 19.017], [-8.684, -5.676, 19.025], [-1.371, -1.452, 19.026], [-6.246, -1.453, 19.018], [-10.521, -14.066, 22.459], [-14.205, -16.845, 22.434], [-14.742, -21.437, 22.378], [-18.458, -24.235, 22.437], [-14.155, -11.934, 22.393], [-17.846, -14.745, 22.448], [-18.417, -19.345, 22.432], [-22.127, -22.122, 22.448], [-11.512, -11.579, 22.442], [-15.2, -14.359, 22.442], [-15.776, -18.965, 22.434], [-19.49, -21.755, 22.396], [-15.185, -9.456, 22.461], [-18.876, -12.271, 22.401], [-12.105, -21.082, 22.432], [-15.817, -23.858, 22.428], [-13.174, -15.449, 24.544], [-14.068, -19.868, 24.538], [-17.436, -22.826, 24.547], [-18.334, -27.253, 24.544], [-16.837, -13.337, 24.551], [-17.724, -17.751, 24.548], [-21.096, -20.715, 24.549], [-21.977, -25.116, 24.549], [-12.54, -12.985, 24.544], [-15.909, -15.958, 24.548], [-16.79, -20.366, 24.55], [-20.161, -23.323, 24.542], [-16.19, -10.878, 24.554], [-19.567, -13.847, 24.543], [-13.149, -22.475, 24.542], [-16.524, -25.452, 24.548], [-13.054, -12.451, 27.004], [-15.186, -16.143, 27.004], [-17.318, -19.836, 27.004], [-19.45, -23.528, 27.004], [-16.709, -10.341, 27.004], [-18.841, -14.033, 27.004], [-13.664, -21.946, 27.004], [-15.795, -25.638, 27.004], [-10.524, -12.287, 27.004], [-12.656, -15.98, 27.004], [-14.787, -19.672, 27.004], [-16.919, -23.365, 27.004], [-14.178, -10.177, 27.004], [-16.31, -13.87, 27.004], [-18.442, -17.562, 27.004], [-20.574, -21.255, 27.004], [-14.12, -14.297, 28.429], [-16.252, -17.989, 28.429], [-18.384, -21.682, 28.429], [-20.516, -25.374, 28.429], [-17.775, -12.187, 28.429], [-19.907, -15.879, 28.429], [-14.729, -23.792, 28.429], [-16.861, -27.484, 28.429], [-11.59, -14.134, 28.429], [-13.721, -17.826, 28.429], [-15.853, -21.518, 28.429], [-17.985, -25.211, 28.429], [-15.244, -12.024, 28.429], [-17.376, -15.716, 28.429], [-19.508, -19.408, 28.429], [-21.64, -23.101, 28.429], [-11.227, -13.506, 30.786], [-13.359, -17.198, 30.786], [-15.491, -20.89, 30.786], [-17.623, -24.583, 30.786], [-14.882, -11.396, 30.786], [-17.014, -15.088, 30.786], [-19.145, -18.781, 30.786], [-21.277, -22.473, 30.786], [-12.351, -11.232, 30.786], [-14.483, -14.925, 30.786], [-16.615, -18.617, 30.786], [-18.746, -22.31, 30.786], [-16.006, -9.122, 30.786], [-18.137, -12.815, 30.786], [-12.96, -20.727, 30.786], [-15.092, -24.42, 30.786], [-12.293, -15.352, 32.211], [-14.425, -19.044, 32.211], [-16.557, -22.737, 32.211], [-18.689, -26.429, 32.211], [-15.948, -13.242, 32.211], [-18.08, -16.934, 32.211], [-20.211, -20.627, 32.211], [-22.343, -24.319, 32.211], [-13.417, -13.078, 32.211], [-15.549, -16.771, 32.211], [-17.68, -20.463, 32.211], [-19.812, -24.156, 32.211], [-17.071, -10.968, 32.211], [-19.203, -14.661, 32.211], [-14.026, -22.573, 32.211], [-16.158, -26.266, 32.211]]}, "notes_on_the_results": {"warnings": ["The first layer's atoms have moved sideways against one another by 0.9 Å in rms, so that layer has turned or rearranged under the rest of the film, and the results are for that structure. In PET-MAD this placing takes 0.18 J/m² to part, against a median of 0.15 for all 16.", "Ga(010) is a costly face of α-Ga (1.32 J/m², against 0.75 for (100) by the same method), so it overstates how strongly gallium can hold."], "why_null": "Values of contact_angle_degrees that aren't known to be sound are left out."}, "run_times": ["search of a film's placings with PET-MAD (285 atoms): 570 s on 16 vCPUs (AMD EPYC).", "r²SCAN+rVV10 relaxation of a slab (285 atoms): 492 s on 60 vCPUs (AMD EPYC).", "r²SCAN+rVV10 relaxation of a slab, 4 runs (96 to 189 atoms): 123 to 310 s each on 16 vCPUs (AMD EPYC).", "r²SCAN+rVV10 relaxation of a joined cell (285 atoms): 750 s on 32 vCPUs (AMD EPYC).", "r²SCAN+rVV10 relaxation of a bare slab, 2 runs (189 atoms): 109 to 151 s each on 32 vCPUs (AMD EPYC).", "r²SCAN+rVV10 relaxation of a bare film in the DFT code, 2 runs (96 atoms): 113 to 120 s each on 32 vCPUs (AMD EPYC).", "r²SCAN+rVV10 single point of a crystal (9 atoms): 11 s on 16 vCPUs (Intel Xeon).", "HSE06 single point of a crystal (9 atoms): 10 s on 16 vCPUs (AMD EPYC).", "r²SCAN+rVV10 single point of a joined cell (285 atoms): 138 s on 32 vCPUs (AMD EPYC)."]}